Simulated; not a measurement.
{"formula": "YIrGe", "space_group": "Pnma", "property": "orbital make-up of the electronic states", "method": {"name": "r²SCAN, with Löwdin's projections of the states", "program": "our DFT code", "known_error": "In our tests on 61 crystals, our DFT code and VASP agreed within 0.05 eV on a centre and 1 point on a share nine times in ten, but another choice of orbitals often changes a share by 10 to 60% of itself, and typically moves a centre by 0.1 eV, or by 0.3 for an early metal's d and 0.7 for a metal's p."}, "notes": ["Our DFT code projects the states on free atoms' orbitals, made orthogonal by Löwdin's method, and our own script averages over energy, so counts and shares are approximate.", "A shell's centre is the mean energy of the middle 80% of its filled states, over all its element's atoms, and its marks are the means around their 10% and 90% points. Its count includes its share of the bonds, so a formally empty shell has one too.", "Energies are from the Fermi level, and states are counted down to −12 eV, or −17 for Y 4d, Ge 4s and Ge 4p. A shell may have gaps between its marks, so its centre is a mean and needn't be a level. Weight in a distant band can pull a mark far out, and the centre too.", "Densities of states are of both spins, and are converged to about 5%, except beside narrow peaks and in dips. Those at the Fermi level are averaged over about 0.1 eV, so beside a steep edge they take in its tail.", "The rest of the states lies in shells that aren't named, such as most elements' outer s, or in no orbital, as between the atoms. Most metals' empty p shells aren't projected on, so their neighbours' counts and shares take in part of that weight.", "The d shell of Y is wide enough to take in part of the neighbours' states, so its weight in the filled states and at the Fermi level can be too high.", "These states are calculated without spin–orbit coupling, which would split Ir 5d."], "structure": {"cell": {"a": 6.872, "b": 4.289, "c": 7.6}, "sites": [["Y", "4c", 0.0049, 0.25, 0.1919], ["Ir", "4c", 0.1597, 0.25, 0.5648], ["Ge", "4c", 0.2936, 0.25, 0.89]], "relaxed_in": "r²SCAN", "starting_structure": "a calculated one from the Materials Project"}, "values": {"filled_shells": {"Y 4d": {"electrons_per_atom": 2.1, "centre_eV": -2.7, "lower_mark_eV": -7.6, "upper_mark_eV": -0.5}, "Ir 5d": {"electrons_per_atom": 8.0, "centre_eV": -2.88, "lower_mark_eV": -4.8, "upper_mark_eV": -1.3}, "Ge 4s": {"electrons_per_atom": 1.3, "centre_eV": -9.45, "lower_mark_eV": -10.4, "upper_mark_eV": -4.9}, "Ge 4p": {"electrons_per_atom": 2.9, "centre_eV": -3.6, "lower_mark_eV": -5.6, "upper_mark_eV": -0.8}}, "states_at_the_fermi_level_per_eV_per_atom": 0.32, "mean_states_per_eV_per_atom_in_ranges_from_the_fermi_level": {"−1.5 to 0 eV": 0.58, "−0.3 to 0 eV": 0.37, "0 to 0.3 eV": 0.32, "0 to 1.5 eV": 0.45}, "shares_at_the_fermi_level_percent": {"Y 4d": 36, "Ir 5d": 32, "Ge 4p": 21, "Ge 4s": 3, "the rest": 8}, "states_at_the_fermi_level_per_eV_per_atom_of_its_element": {"Y 4d": 0.34, "Ir 5d": 0.31, "Ge 4s": 0.027, "Ge 4p": 0.2}}, "ground_state": {"method": "r²SCAN", "program": "our DFT code", "energy_above_hull_meV_per_atom": 0, "magnetic_order": "none"}, "notes_on_the_results": {"notes": ["Within 1.5 eV of the Fermi level the density of states, per eV and atom and averaged over about 0.1 eV, is highest (0.83) at −0.85 eV. Within 1.5 eV of the Fermi level it is lowest (0.30) at +0.25 eV."]}, "run_times": {"this_property": ["Our DFT code, r²SCAN single point with density of states (12 atoms, 200 k-points, 1,350-point k-mesh for the density of states): 31 s on 16 vCPUs (AMD EPYC)."]}}